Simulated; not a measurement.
{"material": "amorphous SiO₂/largely crystalline HfO₂ with an oxide layer of 50% In and 50% Mo", "family": "dipole layers between amorphous silica and largely crystalline hafnia", "design": {"dopant": "Mo", "codopant": "In", "share": 50}, "added_cations_1e14_per_cm2": {"In": 3.63, "Mo": 3.63}, "method": "Learned potentials made this structure. NEP89 quenched the two films, and PET-MAD relaxed them, and then, with every mass set to 25 u, melted the middle of the stack at 5000 K, held it at 3200 K for 4.5 ps, cooled it to 1400 K in 9 ps and then to 100 K, and relaxed it. r²SCAN at 500 eV (PAW, Γ point, dipole correction) then relaxed it for up to 12 steps, towards 0.12 eV/Å. Atoms tagged 0 stayed where the potentials put them, and those tagged 2 moved as one body. The undoped stacks' and crystalline oxides' values were calculated beforehand in the DFT code, with the same PAW files. A threshold shift is the vacuum step of a blank, which is the same stack with a layer of HfO₂, less this stack's.", "check_against_measurements": "This method missed its check: for six elements, differences between mean shifts were 0.32 V off, where 0.25 was allowed and predicting no change gives 0.44. That supports a large change's direction, and not its size. The other quantities are unchecked. No measured shift was compared for In. No measured shift was compared for Mo.", "limits": "There is no silicon channel, gate metal or fixed charge, and the layer was put at the interface by hand. The potentials have no explicit long-range electrostatics. PET-MAD's energies favour large dipoles more than r²SCAN's do, so it probably exaggerates differences between layers. The slab's free faces can set its gap. The melt's height is fixed by an assumed volume for each oxide, which the added thickness mostly repeats.", "note": "This is one small glass. Its step scatters from glass to glass by 0.6 to 1.2 V, depending on the layer, so only the mean of many is a prediction. A state's shares are as the DFT code divides it among the atoms, and another division would give other shares.", "zero_of_the_shifts": "The blank only adds HfO₂ to HfO₂, which should shift nothing, yet its vacuum step lies 0.26 ± 0.05 V from that of the stack with no layer, for an unknown cause. So the zero of these shifts is unsure by about that much, and those from the blank were mostly more negative than the measured ones. This layer's mean shift is negative from the blank and positive from the stack with no layer, so the calculation doesn't show which way it moves a threshold.", "threshold_shift_of_all_cells_V": {"mean": -0.236, "standard_error": 0.079, "cells": 126, "mean_from_the_stack_with_no_layer": 0.022}, "r2SCAN": {"vacuum_step_hafnia_less_silica_eV": -1.266, "slab_gap_eV": 2.776, "highest_filled_state_shares": {"O": 0.94, "Si": 0.0, "Hf": 0.05, "Mo": 0.0, "In": 0.0}, "lowest_empty_state_shares": {"O": 0.39, "Si": 0.0, "Hf": 0.03, "Mo": 0.49, "In": 0.08}, "threshold_shift_V": 0.492, "largest_force_left_eV_per_angstrom": 0.069, "dopants": {"In": {"effective_coordination_number": 5.2, "oxygen_bond_angstrom": 2.154, "share_of_its_oxygens_on_Si": 0.4, "share_of_its_oxygens_on_Hf": 0.45}, "Mo": {"effective_coordination_number": 4.04, "oxygen_bond_angstrom": 1.793, "share_of_its_oxygens_on_Si": 0.12, "share_of_its_oxygens_on_Hf": 0.35}}, "Si_O_Si_bridges": 43, "oxygens_on_one_Si": 10, "O_O_bonds": 0}, "structure_from_the_learned_potentials": {"cell_angstrom": [10.5, 10.5, 30.0], "elements": "O O O O O O Si O O O O Si O Si O O O O O O Si Si O O O Si O O Si Si O O Si O O O Si Si O O O Si O Si O Si O O O O O Si Si Si O O Si Si O Si O Si O Si O O O Si O O O Si O O O Hf O O O Hf Hf Hf O O O Hf Hf O O O O O O O O O O O Hf O O Hf O Hf O Hf O O Hf Hf O O Hf O O Hf Hf Hf O O O O O Hf Hf Hf O O O O O O Hf O O O Hf Hf O O Hf Hf O O Mo O O O O In O In O O O O Mo O Mo O O O O In O O In O Mo O", "tags": "10001101011011010100010001101011110100110100101110011000110110110010001012112222121121221212222111111221211221212112211222212111121221121112221211111111111111111111111111", "positions_angstrom": [[0.021, 4.993, 12.712], [0.661, 9.747, 8.24], [6.392, 0.08, 5.975], [7.056, 6.276, 7.865], [9.334, 1.181, 11.729], [6.63, 4.378, 9.768], [3.548, 4.322, 8.486], [0.857, 1.104, 13.206], [1.014, 5.761, 5.617], [1.922, 8.154, 9.604], [5.708, 8.36, 13.191], [2.032, 4.522, 5.916], [4.356, 6.717, 11.806], [6.505, 9.335, 10.008], [0.21, 8.219, 6.122], [8.61, 2.05, 9.488], [8.786, 9.761, 6.964], [3.63, 5.38, 9.685], [6.623, 9.384, 8.389], [3.448, 2.837, 9.134], [7.683, 5.137, 8.796], [4.488, 8.331, 12.034], [4.848, 4.446, 7.517], [6.923, 8.059, 6.039], [3.56, 4.6, 5.264], [0.687, 7.026, 9.451], [4.913, 4.104, 11.642], [0.083, 6.417, 8.028], [1.724, 9.819, 9.457], [8.781, 2.547, 7.989], [7.388, 8.091, 10.537], [2.524, 4.778, 12.047], [1.81, 1.633, 17.497], [3.093, 8.989, 12.424], [0.452, 0.403, 5.861], [4.931, 0.248, 13.756], [10.4, 6.648, 6.418], [6.131, 1.59, 6.542], [0.891, 5.649, 10.308], [8.96, 7.098, 12.309], [1.228, 3.154, 5.467], [1.03, 4.549, 11.518], [7.602, 1.926, 7.101], [0.953, 1.858, 6.428], [10.012, 7.948, 10.111], [5.069, 4.354, 5.91], [8.626, 5.83, 9.925], [5.049, 9.046, 10.657], [7.14, 2.638, 11.634], [2.431, 1.623, 7.037], [10.278, 2.245, 7.482], [0.446, 1.404, 11.649], [8.0, 1.512, 10.878], [3.51, 1.493, 8.23], [5.62, 2.829, 5.59], [5.017, 1.381, 7.696], [8.706, 7.227, 10.709], [6.507, 4.116, 11.398], [8.871, 6.285, 5.932], [3.862, 5.272, 11.3], [1.1, 0.216, 10.704], [7.275, 6.494, 6.273], [7.147, 5.176, 12.403], [10.07, 6.412, 13.333], [2.263, 4.556, 7.528], [8.531, 4.134, 7.857], [7.094, 0.208, 10.629], [10.399, 9.663, 6.794], [6.222, 5.468, 5.518], [3.064, 0.186, 9.039], [0.387, 1.045, 16.956], [7.186, 9.444, 6.854], [10.266, 9.796, 14.675], [4.065, 10.189, 24.724], [9.471, 0.122, 19.808], [9.28, 5.563, 20.173], [9.301, 2.543, 22.722], [7.561, 7.749, 24.678], [7.567, 10.192, 24.726], [5.812, 3.79, 24.306], [6.03, 0.119, 20.083], [7.564, 1.132, 23.201], [9.323, 7.454, 19.429], [1.084, 8.074, 16.53], [4.062, 2.496, 24.673], [9.796, 8.118, 15.603], [4.067, 6.377, 23.2], [9.314, 0.013, 22.912], [4.121, 6.797, 21.1], [4.061, 4.94, 24.732], [7.603, 6.402, 21.127], [2.307, 2.536, 22.721], [0.567, 4.936, 24.736], [9.309, 7.79, 22.721], [5.816, 0.014, 22.909], [7.915, 3.916, 20.377], [8.972, 8.972, 17.12], [5.607, 2.102, 19.178], [2.178, 3.754, 20.356], [7.712, 8.481, 14.66], [7.23, 3.832, 17.02], [5.816, 9.042, 24.298], [5.81, 2.54, 22.718], [2.19, 7.23, 20.544], [7.562, 4.941, 24.736], [9.374, 2.238, 20.574], [4.146, 3.846, 20.805], [0.557, 2.494, 24.677], [9.311, 3.791, 24.311], [5.948, 7.521, 20.495], [5.816, 5.261, 22.916], [3.999, 0.631, 21.002], [7.564, 6.38, 23.206], [0.922, 9.096, 20.983], [7.31, 9.156, 20.837], [2.318, 9.039, 24.299], [0.568, 6.374, 23.204], [9.378, 8.791, 20.776], [0.671, 7.507, 13.744], [2.323, 7.786, 22.714], [7.556, 2.498, 24.679], [4.071, 7.747, 24.672], [9.315, 5.264, 22.924], [9.065, 0.249, 17.843], [4.064, 1.128, 23.199], [2.187, 0.006, 20.317], [0.383, 6.467, 21.185], [5.099, 9.006, 19.525], [9.275, 2.41, 18.549], [0.572, 7.745, 24.671], [7.112, 0.267, 18.404], [2.315, 5.258, 22.914], [9.315, 9.043, 24.304], [2.864, 10.141, 15.367], [8.338, 1.532, 16.373], [0.565, 10.186, 24.73], [6.012, 3.241, 20.717], [2.65, 8.951, 17.138], [0.809, 1.357, 21.039], [2.312, 0.01, 22.91], [0.563, 1.126, 23.203], [2.313, 3.79, 24.306], [2.504, 8.587, 19.152], [5.816, 7.789, 22.714], [5.23, 6.19, 17.118], [3.227, 2.299, 13.584], [0.06, 3.911, 20.6], [4.355, 4.755, 17.222], [2.694, 2.089, 16.244], [6.315, 1.783, 17.175], [7.704, 0.6, 13.95], [9.808, 1.32, 14.798], [4.084, 7.581, 16.88], [9.489, 5.021, 18.092], [7.41, 1.472, 21.114], [9.158, 6.295, 14.688], [8.965, 3.598, 17.148], [0.761, 2.959, 11.182], [6.521, 9.908, 14.403], [5.207, 2.3, 15.538], [2.481, 0.308, 18.238], [1.864, 2.691, 18.718], [6.025, 10.202, 16.044], [1.604, 9.48, 13.681], [2.192, 5.506, 19.584], [6.209, 6.162, 15.636], [7.066, 6.664, 13.759], [9.86, 3.42, 15.618], [3.83, 1.386, 14.838], [6.089, 6.422, 18.711]]}, "structure_after_r2SCAN": {"cell_angstrom": [10.5, 10.5, 30.0], "elements": "O O O O O O Si O O O O Si O Si O O O O O O Si Si O O O Si O O Si Si O O Si O O O Si Si O O O Si O Si O Si O O O O O Si Si Si O O Si Si O Si O Si O Si O O O Si O O O Si O O O Hf O O O Hf Hf Hf O O O Hf Hf O O O O O O O O O O O Hf O O Hf O Hf O Hf O O Hf Hf O O Hf O O Hf Hf Hf O O O O O Hf Hf Hf O O O O O O Hf O O O Hf Hf O O Hf Hf O O Mo O O O O In O In O O O O Mo O Mo O O O O In O O In O Mo O", "tags": "10001101011011010100010001101011110100110100101110011000110110110010001012112222121121221212222111111221211221212112211222212111121221121112221211111111111111111111111111", "positions_angstrom": [[0.025, 4.861, 12.609], [0.661, 9.747, 8.24], [6.392, 0.08, 5.975], [7.056, 6.276, 7.865], [9.407, 1.202, 11.738], [6.636, 4.346, 9.741], [3.548, 4.322, 8.486], [0.963, 1.022, 13.149], [1.014, 5.761, 5.617], [1.972, 8.109, 9.532], [5.772, 8.236, 13.137], [2.032, 4.522, 5.916], [4.445, 6.634, 11.78], [6.568, 9.291, 10.001], [0.21, 8.219, 6.122], [8.649, 2.018, 9.481], [8.786, 9.761, 6.964], [3.65, 5.373, 9.683], [6.623, 9.384, 8.389], [3.448, 2.837, 9.134], [7.683, 5.137, 8.796], [4.55, 8.248, 11.986], [4.848, 4.446, 7.517], [6.923, 8.059, 6.039], [3.56, 4.6, 5.264], [0.743, 6.974, 9.436], [4.923, 4.014, 11.606], [0.083, 6.417, 8.028], [1.754, 9.771, 9.425], [8.781, 2.547, 7.989], [7.459, 8.045, 10.5], [2.553, 4.755, 12.04], [1.956, 1.458, 17.279], [3.132, 8.875, 12.324], [0.452, 0.403, 5.861], [5.042, 0.098, 13.546], [10.4, 6.648, 6.418], [6.131, 1.59, 6.542], [0.952, 5.571, 10.245], [8.982, 6.993, 12.3], [1.228, 3.154, 5.467], [1.089, 4.469, 11.451], [7.602, 1.926, 7.101], [0.953, 1.858, 6.428], [10.096, 7.88, 10.162], [5.069, 4.354, 5.91], [8.66, 5.789, 9.91], [5.115, 8.991, 10.632], [7.138, 2.554, 11.594], [2.431, 1.623, 7.037], [10.278, 2.245, 7.482], [0.532, 1.346, 11.608], [8.061, 1.465, 10.872], [3.51, 1.493, 8.23], [5.62, 2.829, 5.59], [5.017, 1.381, 7.696], [8.762, 7.172, 10.705], [6.515, 4.031, 11.358], [8.871, 6.285, 5.932], [3.9, 5.21, 11.289], [1.114, 0.118, 10.688], [7.275, 6.494, 6.273], [7.18, 5.072, 12.354], [10.124, 6.271, 13.272], [2.263, 4.556, 7.528], [8.531, 4.134, 7.857], [7.204, 0.128, 10.64], [10.399, 9.663, 6.794], [6.222, 5.468, 5.518], [3.064, 0.186, 9.039], [0.523, 0.868, 16.782], [7.186, 9.444, 6.854], [10.318, 9.653, 14.55], [4.236, 9.988, 24.502], [9.643, -0.044, 19.599], [9.452, 5.374, 19.968], [9.472, 2.341, 22.5], [7.732, 7.548, 24.456], [7.738, 9.99, 24.505], [5.983, 3.589, 24.084], [6.19, -0.071, 19.875], [7.735, 0.93, 22.979], [9.505, 7.272, 19.247], [1.236, 7.976, 16.369], [4.233, 2.295, 24.452], [9.915, 7.976, 15.514], [4.238, 6.175, 22.978], [9.485, -0.189, 22.691], [4.287, 6.625, 20.882], [4.232, 4.738, 24.51], [7.767, 6.219, 20.912], [2.478, 2.335, 22.499], [0.738, 4.735, 24.514], [9.48, 7.589, 22.499], [5.987, -0.188, 22.687], [8.08, 3.742, 20.184], [9.087, 8.803, 17.02], [5.737, 1.938, 18.983], [2.346, 3.588, 20.123], [7.767, 8.35, 14.596], [7.348, 3.672, 16.874], [5.988, 8.84, 24.077], [5.981, 2.338, 22.496], [2.359, 7.051, 20.326], [7.733, 4.74, 24.514], [9.541, 2.055, 20.36], [4.304, 3.678, 20.61], [0.728, 2.293, 24.455], [9.482, 3.59, 24.089], [6.117, 7.333, 20.278], [5.987, 5.059, 22.694], [4.173, 0.427, 20.784], [7.735, 6.178, 22.984], [1.083, 8.912, 20.774], [7.474, 8.973, 20.634], [2.489, 8.837, 24.077], [0.739, 6.172, 22.982], [9.54, 8.622, 20.578], [0.75, 7.356, 13.624], [2.494, 7.584, 22.492], [7.728, 2.296, 24.457], [4.242, 7.546, 24.45], [9.486, 5.062, 22.702], [9.209, 0.11, 17.653], [4.235, 0.926, 22.977], [2.352, -0.174, 20.098], [0.573, 6.262, 20.973], [5.301, 8.81, 19.27], [9.414, 2.265, 18.34], [0.743, 7.543, 24.449], [7.267, 0.136, 18.21], [2.486, 5.057, 22.692], [9.486, 8.841, 24.082], [3.017, 9.971, 15.195], [8.45, 1.395, 16.187], [0.736, 9.984, 24.508], [6.173, 3.072, 20.508], [2.841, 8.786, 16.945], [0.985, 1.181, 20.814], [2.483, -0.191, 22.688], [0.734, 0.925, 22.982], [2.484, 3.588, 24.084], [2.69, 8.438, 18.961], [5.988, 7.587, 22.492], [5.314, 5.922, 16.97], [3.382, 2.158, 13.346], [0.23, 3.727, 20.377], [4.442, 4.484, 17.07], [2.782, 1.933, 15.99], [6.424, 1.643, 16.977], [7.774, 0.444, 13.815], [9.86, 1.188, 14.602], [4.183, 7.314, 16.703], [9.643, 4.868, 17.893], [7.578, 1.282, 20.895], [9.253, 6.148, 14.649], [9.089, 3.457, 16.953], [0.878, 2.877, 11.101], [6.588, 9.772, 14.292], [5.322, 2.185, 15.32], [2.668, 0.154, 18.016], [2.024, 2.528, 18.486], [6.043, 10.101, 15.922], [1.665, 9.344, 13.599], [2.363, 5.339, 19.348], [6.314, 5.894, 15.507], [7.135, 6.545, 13.703], [9.97, 3.275, 15.421], [3.955, 1.262, 14.625], [6.192, 6.158, 18.545]]}, "run_times": ["melt and quench of 2 cells with the learned potential PET-MAD, 64 runs (170 atoms): 1,964 to 9,350 s each on 4 vCPUs (AMD EPYC, Intel Xeon).", "r²SCAN relaxation, 128 runs (170 atoms): 116 to 1,309 s each on 16 vCPUs (AMD EPYC, Intel Xeon).", "HSE06 single point, 4 runs (170 atoms): 805 to 995 s each on 16 vCPUs (Intel Xeon)."]}